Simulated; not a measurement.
{"film": "amorphous In–Ga–Zn oxide (In:Ga:Zn = 3:2:1)", "defect": "one added H", "method": "Plane-wave PAW DFT in VASP 6.6.1, with the potentials In_d, Ga_d_GW, Zn, O and H, at 450 eV, in a periodic amorphous cell of about 72 metal atoms, made self-consistent at the one k-point (¼, ¼, ¼). Each run begins with a rough one in PBEsol, which in a charged cell gives a BRMIX warning, as it starts from neutral atoms. Every run is a single point at a structure that r²SCAN relaxed in our DFT code, in a cell that a learned potential had quenched. A defect's structure is a minimum from a search about one site. It needn't be the lowest there, nor its charge the stable one. The cell has one defect for about 100 O, and a uniform background cancels any charge. Its O are matched to the perfect film's by the least movement, which also names any vacant site, and a distance from the defect is from the nearest of that site and its H. r²SCAN and LAK are meta-GGAs, and HSE06 is a screened hybrid. A quadrupole coupling, as NMR sees it, is C_Q = eQV_zz/h, where V_zz is the largest principal value in size of the electric field gradient at the nucleus, with the atoms at rest and no spin. η is that tensor's asymmetry, from 0 to 1, and near 1 the sign of C_Q means little. Q is 2.85783 for ²H, −25.58 for ¹⁷O, 772 for ¹¹⁵In, 107 for ⁷¹Ga and 122 for ⁶⁷Zn, in mb (Pyykkö, Mol. Phys. 116, 1328, 2018), the last good to 8%. The cores are frozen, so their polarisation is left out. The atoms described are any H, any hydroxyl's O, the nearest metal to any H on metal and, where electrons are trapped, the nearby metal or pair of metals whose spheres gain most s electrons in r²SCAN. Beside an H, those must also match the metals that hold the electrons in our DFT code. If that leaves no O or no metal, the most changed one is added, which is that within 4 Å whose 1s level the defect moves most, up or down. In, Ga and Zn count as bonded to O within 2.65, 2.35 and 2.5 Å, and to H within 2.45, 2.2 and 2.25, and H to O within 1.3.", "film's_making": "The film is modelled by 8 cubic, periodic and stoichiometric cells of 174 atoms, with no surface and no hydrogen of their own. A learned potential cooled each from a melt, at 10 K/ps from 1,900 to 700 K, at no pressure. r²SCAN relaxed the cells to zero pressure, though a cube keeps a shear stress of about 1 GPa, and aged them: it put a vacancy (neutral, and +2) or a proton at each O, or a hydride beside each metal atom, relaxed, undid that and relaxed again, and kept any form that was over 0.04 eV lower with no O–O or metal–metal bond. A wider search can still find lower ones. A sputtered or ALD film isn't made so, and its structure may differ.", "known_errors": "Against PySCF's r²SCAN with all electrons in 11 small molecules, the gradients at In, Ga and Zn were on average 10 to 12% too small with the usual potentials, and 2 to 4% with semicore ones, which free the next s and p shells. With either they were about 4% too small at O, and 3% too large at H. In four cells of amorphous InGaZnO₄, semicore potentials raised In's by 10%, Ga's by 9% and Zn's by 4%. No value here is corrected for that. In five defects' cells with the usual potentials, a cutoff of 600 eV or four k-points moved an element's in r²SCAN by under 1% on average. No larger cell was tried, and no second code has repeated a film.", "lab_check": "Against seven measured couplings of Zn, Ga and O in crystalline oxides and hydroxides, r²SCAN's median miss was 20%, which misses our bar of 15%, LAK's 20% and HSE06's 18%. r²SCAN's were 20 to 26% too small at three Ga, 43% at the one Zn, and up to 17% too large at three O. With semicore potentials, which we tried afterwards, its median miss was 18%. We found none at In or H, or in a film.", "series": "Quadrupole couplings: added H atoms in amorphous In–Ga–Zn oxide (In:Ga:Zn = 3:2:1)", "cell": {"name": "cell 8, site 126", "atoms_with_no_defect": "In36 Ga24 Zn12 O102", "side_Å": 13.08, "film's_density_g/cm³": 6.15}, "charge": "−1", "hydrogen_is": "a hydroxyl", "atoms_within_4_Å_of_the_defect_or_described_below,_by_their_numbers_in_this_cell,_xyz_in_Å": "H 174: 0.00 0.00 0.00; O 142: -0.84 0.32 -0.44; O 172: 1.45 -0.36 0.38; Ga 56: -1.45 -1.17 -1.45; O 132: -0.38 0.10 2.45; Ga 36: 1.10 -0.88 2.08; Zn 68: -0.59 1.71 -1.79; In 2: -0.63 2.05 1.56; In 9: 1.95 1.83 0.15; O 126: -1.47 -2.23 0.25; In 19: 1.91 -1.35 -1.42; O 80: 0.14 -1.57 -2.58; O 155: 2.63 0.74 -1.74; O 118: -1.69 0.42 -2.80; O 136: -3.29 -0.23 1.03; O 72: 1.76 2.14 2.31; O 152: 1.36 -3.33 -0.47; Ga 50: -2.69 -1.88 1.68; O 74: 0.74 -2.70 2.53; O 83: 0.82 2.83 -2.41; In 15: -0.26 -3.82 0.91", "about_this_form": ["A wider search in r²SCAN has since found a lower form at this site and charge.", "In r²SCAN this form's highest filled level lies over the conduction edge or within 0.3 eV of it, so in a larger cell the band may take its electrons.", "Its H is bonded as at charge +1, and metals nearby trap the two further electrons. Except in Ga-rich films with no In, such forms nearly always lie over their site's form at +1 in HSE06, even with the Fermi level at the conduction edge."], "nuclei": [{"nucleus": "²H of atom 174", "is": "a hydroxyl's H", "neighbours_(and_how_many_O_each_metal_has)": "nearest O at 1.002 and 1.54 Å; its O has Ga at 1.90 Å (5 O), Zn at 1.95 Å (4 O), In at 2.65 Å (6 O)", "C_Q_MHz": {"r²SCAN": 0.178, "LAK": 0.174, "HSE06": 0.179}, "η": {"r²SCAN": 0.12, "LAK": 0.13, "HSE06": 0.12}}, {"nucleus": "¹⁷O of atom 142", "is": "a hydroxyl's O", "neighbours_(and_how_many_O_each_metal_has)": "Ga at 1.90 Å (5 O), Zn at 1.95 Å (4 O), In at 2.65 Å (6 O); H at 1.002 Å", "from_the_defect_Å": 1.0, "in_the_perfect_film": "Zn at 1.89 Å (4 O), In at 2.02 Å (6 O), In at 2.07 Å (6 O)", "moved_from_there_Å": 2.3, "in_the_perfect_film_in_r²SCAN": {"C_Q_MHz": 4.19, "η": 0.73}, "C_Q_MHz": {"r²SCAN": 4.24, "LAK": 4.25, "HSE06": 4.29}, "η": {"r²SCAN": 0.46, "LAK": 0.62, "HSE06": 0.49}}, {"nucleus": "¹¹⁵In of atom 2", "is": "a metal with a share of the trapped electrons", "neighbours": "O at 2.15, 2.31, 2.32, 2.51, 2.55 and 2.65 Å; nearest metal In at 2.95 Å", "from_the_defect_Å": 2.65, "in_the_perfect_film": "O at 2.02, 2.10, 2.20, 2.21, 2.32 and 2.60 Å; nearest metal In at 3.07 Å", "moved_from_there_Å": 0.26, "s_electrons_gained_in_r²SCAN": 0.14, "in_the_perfect_film_in_r²SCAN": {"C_Q_MHz": 314, "η": 0.78}, "C_Q_MHz": {"r²SCAN": 238, "LAK": 244, "HSE06": 255}, "η": {"r²SCAN": 0.66, "LAK": 0.73, "HSE06": 0.71}}, {"nucleus": "¹¹⁵In of atom 9", "is": "a metal with a share of the trapped electrons", "neighbours": "O at 2.17, 2.19, 2.26, 2.29 and 2.35 Å; nearest metal In at 2.95 Å", "from_the_defect_Å": 2.68, "in_the_perfect_film": "O at 2.07, 2.19, 2.19, 2.19, 2.26 and 2.26 Å; nearest metal Zn at 2.96 Å", "moved_from_there_Å": 0.14, "s_electrons_gained_in_r²SCAN": 0.08, "in_the_perfect_film_in_r²SCAN": {"C_Q_MHz": 147, "η": 0.71}, "C_Q_MHz": {"r²SCAN": 142, "LAK": 133, "HSE06": 145}, "η": {"r²SCAN": 0.16, "LAK": 0.12, "HSE06": 0.12}}], "other_atoms_within_4_Å": {"columns": "the atom (and its neighbours), its distance from the defect in Å, C_Q in MHz in the perfect film in r²SCAN, the same here in r²SCAN, LAK and HSE06, and η here in r²SCAN", "rows": ["O 172 (In2Ga) 1.54 4.80 3.96 3.65 4.19 0.48", "Ga 56 (5 O, was 4 O) 2.36 23.9 -29.0 -29.3 -30.2 0.93", "O 132 (In2Ga) 2.48 4.15 4.47 4.11 4.65 0.60", "Ga 36 (4 O) 2.52 20.7 18.4 18.6 19.2 0.81", "Zn 68 (4 O) 2.54 16.4 24.4 24.7 24.8 0.79", "O 126 (InGa2) 2.69 6.00 5.95 5.53 6.21 0.32", "In 19 (6 O) 2.74 199 155 154 162 0.76", "O 80 (InGa2Zn) 3.03 -2.71 -2.67 -2.55 -2.73 0.75", "O 155 (In3Zn) 3.24 2.54 2.12 2.03 2.31 0.72", "O 118 (InGaZn2, was GaZn2) 3.30 -4.38 2.60 2.55 2.63 0.23", "O 136 (In2Ga) 3.46 3.77 4.39 4.03 4.62 0.43", "O 72 (In4) 3.61 2.52 3.51 3.19 3.66 0.49", "O 152 (In2Ga2) 3.63 -2.58 -2.30 -2.15 -2.48 0.29", "Ga 50 (5 O) 3.69 3.2 -5.2 -5.2 -5.4 0.74", "O 74 (In3Ga) 3.78 -1.63 1.46 -1.36 1.54 0.94", "O 83 (InZn2) 3.81 4.39 4.68 4.28 4.90 0.49", "In 15 (6 O) 3.93 136 110 107 118 0.55"]}, "run_times": ["r²SCAN ground state, with core levels and field gradients, in VASP, 2 runs (174 to 175 atoms): 585 to 703 s each on 16 vCPUs (Intel Xeon).", "LAK ground state, with core levels and field gradients, in VASP (175 atoms): 812 s on 16 vCPUs (AMD EPYC).", "HSE06 ground state, with core levels and field gradients, in VASP (175 atoms): 4,116 s on 16 vCPUs (AMD EPYC)."]}